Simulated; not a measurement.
{"material": "amorphous Si₅₃N₂₆H₁₃O₈ at 2.185 g/cm³", "nominal_atomic_percent": {"H": 13.0, "N": 26.0, "O": 8.0, "Si": 53.0}, "how_its_cells_were_made": "Learned potentials (NEPs) cooled 6 melts of about 108 atoms (starting temperature 3500 to 4000 K) at 7.6 to 34 K/ps, at the stated density. Of several coolings of each, the amorphous one of lowest energy was annealed by the learned potential PET-MAD. The amorphous ones were 6 from NEP89. VASP, in r²SCAN+rVV10 without spin, then relaxed each glass's atoms at 0 K. Springs hindered gas molecules from forming while it was hot, and O from bonding to C or H. The density is an input. So fast a quench leaves far more dangling bonds than a real film has, and the composition may really crystallise or unmix.", "cell": "Number 1 of 6. One cell's values scatter about the glass's.", "atoms_in_the_cell": {"H": 14, "N": 28, "O": 9, "Si": 58}, "structure": {"method": "A learned potential's quench, last relaxed in r²SCAN+rVV10 by our DFT code.", "cubic_cell_side_angstrom": 11.831, "positions_angstrom": {"H": [[10.39, 4.96, 2.87], [10.4, 11.77, 6.78], [10.34, 5.52, 8.84], [1.23, 1.71, 7.72], [9.62, 10.97, 4.13], [0.11, 2.28, 5.56], [8.2, 10.2, 9.01], [11.53, 3.93, 1.06], [10.47, 9.83, 10.05], [8.02, 5.09, 9.08], [0.5, 3.66, 6.42], [1.76, 3.04, 11.29], [3.79, 1.8, 5.27], [2.24, 3.63, 3.14]], "N": [[7.15, 10.72, 2.44], [9.46, 0.42, 9.77], [9.17, 1.98, 5.68], [9.58, 2.87, 8.36], [5.18, 3.78, 6.33], [7.65, 1.59, 3.33], [7.48, 1.0, 0.66], [6.79, 8.52, 5.34], [7.92, 4.29, 4.23], [7.51, 3.83, 1.43], [1.93, 4.04, 8.85], [4.33, 9.68, 6.41], [2.62, 10.48, 8.67], [4.04, 0.27, 10.22], [6.77, 0.46, 9.88], [4.77, 0.34, 7.59], [5.78, 10.67, 0.05], [5.29, 2.79, 9.02], [8.27, 2.87, 10.69], [8.81, 11.23, 4.69], [9.12, 4.52, 6.63], [6.13, 11.47, 5.08], [5.44, 9.97, 9.04], [11.59, 3.1, 6.04], [7.79, 0.13, 7.25], [4.94, 9.26, 3.56], [6.96, 6.02, 6.49], [8.4, 10.14, 11.61]], "O": [[1.49, 11.43, 11.22], [10.89, 2.5, 10.89], [1.32, 9.32, 3.82], [10.79, 11.42, 0.16], [10.64, 9.45, 3.19], [0.73, 11.03, 2.0], [0.52, 8.56, 1.35], [0.46, 1.53, 1.0], [9.74, 2.23, 1.56]], "Si": [[9.76, 7.66, 6.22], [4.57, 6.9, 9.55], [2.78, 10.89, 10.37], [10.43, 6.72, 9.72], [7.34, 7.73, 6.8], [7.12, 5.0, 2.77], [7.6, 7.66, 3.83], [9.92, 8.08, 3.87], [1.97, 7.39, 9.65], [2.76, 4.54, 4.22], [3.48, 8.6, 11.21], [5.39, 5.48, 5.98], [3.17, 6.98, 1.1], [9.79, 10.88, 10.84], [8.35, 5.54, 5.48], [0.75, 6.91, 1.27], [4.08, 7.73, 3.19], [2.4, 2.59, 7.98], [3.58, 3.12, 5.94], [8.2, 2.66, 4.5], [2.15, 8.01, 4.38], [3.81, 6.47, 7.33], [5.53, 11.2, 10.29], [10.05, 3.1, 6.71], [1.91, 4.33, 10.57], [11.17, 6.21, 3.05], [8.1, 2.19, 1.72], [8.23, 4.04, 8.06], [6.35, 9.14, 2.53], [4.19, 1.42, 8.87], [4.25, 10.55, 7.89], [7.39, 11.69, 3.84], [6.18, 2.96, 7.48], [0.46, 11.8, 0.6], [3.97, 5.28, 11.23], [7.29, 11.13, 0.76], [5.66, 8.92, 0.3], [1.6, 9.13, 8.14], [11.08, 2.58, 0.68], [5.54, 3.55, 10.67], [1.78, 5.6, 8.06], [4.9, 5.58, 3.69], [5.53, 9.75, 5.15], [7.64, 4.38, 11.48], [0.98, 6.07, 4.68], [8.06, 11.68, 8.91], [6.41, 8.48, 9.03], [7.7, 8.5, 11.08], [6.2, 0.63, 6.62], [9.11, 0.27, 6.13], [0.49, 6.15, 10.94], [6.97, 1.75, 11.03], [0.32, 9.59, 2.58], [11.19, 8.37, 7.98], [11.81, 6.41, 6.78], [3.04, 8.45, 6.43], [8.94, 6.55, 11.62], [9.64, 2.15, 9.91]]}}, "density": {"method": "It's an input.", "g_per_cm3": 2.19}, "pressure": {"method": "The static pressure at that density, in r²SCAN+rVV10 by our DFT code.", "known_error": "It was within 1.5 GPa of VASP's in 19 films. It depends on the quench, and isn't a prediction of a deposited film's stress.", "gpa": -1.5}, "thermal_conductivity": {"method": "Calculated by the harmonic theory of Allen and Feldman, in r²SCAN+rVV10 without spin, by our plane-wave PAW DFT code. That relaxed the cell's atoms again at its volume, to 0.003 eV/Å, and found its force constants by perturbation theory, at 500 eV and the k-point (¼, ¼, ¼). They were interpolated to 4×4×4 wavevectors. The long-ranged forces of the Born charges are left out in this cell, and the levels there are smeared by 0.05 eV. A mode's diffusivity sums its couplings to the others by the heat flux, and we gave that sum's delta function a Gaussian's standard deviation of 1.4 meV, which is four spacings of the lower half of the modes. The modes have Bose–Einstein statistics, and the structure is frozen at every temperature. Anharmonicity, the long free paths of sound waves, any electrons' heat and a film's interfaces are left out.", "known_error": "It failed its check, and can read far too low. For 17 films of silicon nitride, silicon and carbon at room temperature, it gave a median 0.7 of the measured value, and 0.4 to 1.0 for eight in ten. It told them apart no better than one constant does. Hydrogenated silicon came out at a third of the measured value, and a bulk diamond-like carbon at under a tenth. Three carbon films read 0.8 to 1.5 at room temperature, and 0.4 to 0.9 at 100 K.", "at_300_k_w_per_m_k": 0.632, "along_x_y_and_z_at_300_k_w_per_m_k": [0.543, 0.535, 0.816], "by_temperature_w_per_m_k": {"100 K": 0.328, "150 K": 0.457, "200 K": 0.54, "250 K": 0.595, "300 K": 0.632, "400 K": 0.677, "500 K": 0.702, "600 K": 0.717}, "notes_on_the_results": {"cautions": ["Its response to a field was very uneven, or off by over 10% by the program's estimate, so it was run again without the field."]}}, "run_times": ["r²SCAN+rVV10 relaxation, perturbation theory with a field and Allen–Feldman sums in our DFT code (109 atoms): 975 s on 16 vCPUs (AMD EPYC).", "r²SCAN+rVV10 relaxation, perturbation theory and Allen–Feldman sums in our DFT code (109 atoms): 751 s on 16 vCPUs (AMD EPYC)."]}